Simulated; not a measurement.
{"formula": "Ba3P2Se8", "space_group": "P2_1/c", "property": "point defect", "of": {"defect": "Sr on Ba's site", "site": ["Ba", "4e", 0.4231, 0.516, 0.3271]}, "method": {"name": "HSE06 supercell at one k-point, with the atoms held where r²SCAN+rVV10 left them after a search in PBEsol, and corrected for its size", "program": "VASP 6.6.1, with our DFT code for the band gap and the permittivities, and pydefect 0.10.1 for the correction", "known_error": "This sort of defect wasn't checked systematically, but donors' levels deeper than 0.1 eV were 0.3 eV from measured ones on average, and anion vacancies' 0.5 eV; it binds localised holes less deeply than our study in r²SCAN, by up to 2 eV in the widest gaps."}, "notes": ["Charges from +2 to −2 were calculated, in a supercell of 104 atoms whose images lie 13.8 Å apart. There, at one mean-value k-point, away from Γ, VASP relaxed 17 defect structures with PBEsol, and then, with r²SCAN+rVV10, the best at each charge that the defect held. A relaxation stops, often at its first step in the second functional, once it is predicted to gain under 4 meV more in the first or 8 meV in the second, and that gain is counted. One that runs out of steps may have up to 50 meV left. The size correction (after Kumagai and Oba) uses a static permittivity of 11.2 to 13.6 by axis. Of three sites it is on the one that is lowest at a charge of 0, by 0.00 and 0.01 eV in PBEsol. Its other charges were started only there, and on another site its levels may differ.", "An electron that might trap itself beside it wasn't sought. Only the nearest neighbours are listed, so longer bonds may be left out.", "The remaining notes are on the crystal's structure and ground state.", "The gap in r²SCAN+rVV10 is typically 20 to 30% too narrow, by our tests."], "caution": "The crystal's structure or ground state is in some doubt; see the notes after the results.", "values": {"host_band_gap_eV": 2.04, "stable_charges": [0], "transition_levels": []}, "structure": {"cell": {"a": 18.019, "b": 6.888, "c": 12.241, "beta": 89.69}, "sites": [["Ba", "4e", 0.0783, 0.0083, 0.1478], ["Ba", "4e", 0.2545, 0.0682, 0.4719], ["Ba", "4e", 0.4231, 0.516, 0.3271], ["P", "4e", 0.1389, 0.5459, 0.3326], ["P", "4e", 0.3619, 0.0206, 0.1673], ["Se", "4e", 0.0695, 0.716, 0.8975], ["Se", "4e", 0.0908, 0.2309, 0.8927], ["Se", "4e", 0.1248, 0.5472, 0.1537], ["Se", "4e", 0.2486, 0.5856, 0.409], ["Se", "4e", 0.2513, 0.1429, 0.2005], ["Se", "4e", 0.3781, 0.7345, 0.0913], ["Se", "4e", 0.4199, 0.0098, 0.326], ["Se", "4e", 0.421, 0.2345, 0.0646]], "relaxed_in": "r²SCAN+rVV10", "starting_structure": "a calculated one from the Materials Project"}, "ground_state": {"method": "r²SCAN+rVV10", "program": "our DFT code", "energy_above_hull_meV_per_atom": 7, "magnetic_order": "none"}, "notes_on_the_results": {"notes": ["VASP then ran HSE06 on two of the defect's structures and on the perfect cell, with the atoms held. Those are the states that were stable in r²SCAN or might become so, and the hybrid hasn't tested any other charge. The valence-band top is the perfect cell's highest level, moved by r²SCAN's step from its k-point to the true top, and the gap of 2.0 eV is HSE06's by our DFT code.", "The defect is neutral at every Fermi level, with no level found in the gap. No positive state was found to be stable in the gap (though the crossing (+1/0) lies only 0.16 eV inside the valence band). No negative state was found to be stable in the gap.", "Counting from the valence-band top, the study from r²SCAN+rVV10's energies, in the same gap, has (+1/0) at 0.06 eV. That study's energy at a charge of +1 isn't plain r²SCAN's, whose self-interaction tends to spread a carrier. The trapped hole's energy is taken from its orbital, as calculated in the same structure without that carrier.", "At a charge of 0, it has 8 Se at 3.22 to 3.60 Å and 1 P at 3.81 Å, where Ba had 9 Se at 3.33 to 3.75 Å and 1 P at 3.88 Å (of which 1 Se is now 4.01 Å away).", "The remaining notes are on the crystal's structure and ground state.", "Learned potentials relaxed some other structures of this formula and put them higher, and DFT didn't calculate them, so one may still be lower."]}, "run_times": {"this_property": ["Our DFT code, r²SCAN single point, 2 runs (52 atoms): 12 s (8 k-points) and 31 s (30 k-points) on 16 vCPUs (AMD EPYC).", "Our DFT code, r²SCAN single point with band energies, 3 runs (52 atoms): from 19 s (8 k-points, bands at 5 k-points) to 51 s (8 k-points, bands at 32 k-points) on 16 vCPUs (AMD EPYC), summing to 1.7 min.", "Our DFT code, HSE06 single point (52 atoms, 4 k-points): 7.3 min on 32 vCPUs (AMD EPYC).", "Our DFT code, r²SCAN DFPT Γ-point phonons, permittivity and Born charges with their ground state (52 atoms, 12 k-points, further k-points of its own for the field's response): 15 min on 16 vCPUs (AMD EPYC).", "pydefect, finite-size charge corrections, 19 runs: 2 to 4 s each on 4 vCPUs, summing to 48 s.", "Its runs, timed or not, include those on the perfect crystal, and the semilocal search for the defect's structures."]}}